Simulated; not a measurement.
{"conductor": "Cu (fcc)", "boundary": "Σ17 (410)[001] symmetric tilt boundary", "disorientation_deg": 28.1, "guest": "H", "series": ["The resistance that guests add to the Σ17 (410)[001] symmetric tilt boundary of Cu (fcc)", "The resistance that H adds to conductors' grain boundaries"], "method": "Landauer transmission at zero bias between two semi-infinite perfect crystals, from plane-wave PAW DFT in our DFT code, in r²SCAN, PBEsol and LAK (the meta-GGA of Lebeda, Aschebrock and Kümmel), all on one structure. The junction's potential comes from a slab of 112 atoms, with about 15 Å or more of each crystal, k-points that span 38 Å or more, a Gaussian smearing of 0.1 eV and no search for lower electronic states. Each crystal's potential comes from a bulk run of its own. The plane waves fade out smoothly around 510 eV in r²SCAN, 480 eV in PBEsol and 570 eV in LAK. The conductance per area, G, is averaged over the electrons' energies at 300 K, with the atoms at rest, and is summed over 689 inequivalent k-points in r²SCAN, which the program refined. With G₁ and G₂ the perfect crystals' ballistic conductances, the specific resistance is 1/G − (1/G₁ + 1/G₂)/2, a formula that takes the arriving electrons' directions to be randomised. 1 fΩ m² is 10⁻¹⁵ Ω m². Those sizes and methods are of the cell with 3.79 guests per nm². The clean boundary has the same cutoffs, in its own repeat.", "structure_found_by": "The clean boundary is flat, ordered and at 0 K. 1,750 trials on interatomic potentials, ranked by the learned potential PET-MAD, proposed its forms. r²SCAN relaxed the best in a periodic bicrystal, whose boundaries are about 12 Å apart, and this is the lowest that ended soundly, or the simplest that ties with it. It was then set between two perfect crystals at r²SCAN's lattice, which were held at the offset of that bicrystal's grains, and r²SCAN relaxed the 18 Å between them again, in a slab with about 7 Å or more of each. At 1.26 guests per nm², a learned potential proposed the guest's sites, r²SCAN relaxed 8 of them, and the lowest sound one was taken. Each denser cell starts from that site in a smaller repeat, with no new search, so it needn't be the lowest form at its coverage, and whether it would form wasn't calculated. Every cell was relaxed as a bicrystal with guests at one of its two boundaries, whose grains could part and slide, and then between perfect crystals as the clean one was. The guests are an ordered array, and not a random one. The dilute guest had no moment over 0.1 μB, so no cell has spin.", "tests": "On 15 ordered grain boundaries in 11 conductors, 25 Å of each crystal in the slab changed the resistance by at most 0.5%. Relaxing a region about 10 Å thicker around each of those boundaries changed its resistance by at most 2%. As a second code, SIESTA with TBtrans repeated 200 of our smaller ordered boundaries in PBEsol, on the same structures and by the same formula. Of those, 95 had a guest, and 183 were drawn at random. It gave no result on 2 more. Our DFT code's whole resistance differed from SIESTA's by a median 1.3%, and by at most 20%. In seven null tests, in which the guest was the host's own atom in a shaken supercell, the resistance came within 1.5% of the clean boundary's, and our margin for a real change is twice that. Without the refined run, what the guests add in the main method moved by a median 0.2% of the clean boundary's resistance, and by at most 3%, in 51 cells of 19 cases. A null test at copper's coherent twin was then 3.6% off, so without that run the margin is 7% at a boundary that reflects under a tenth.", "lab_check": "We found no usable measurement of what a known amount of an impurity adds to a boundary's resistance. On elemental metals' clean boundaries this method missed its lab check, as in earlier studies, since real polycrystals resisted up to several times as much.", "the_dilute_site": {"about": "In r²SCAN, PBEsol and RPBE, on r²SCAN's structures, scaled to each method's lattice, at a fixed length and at 0 K. A negative energy favours the boundary over the guest's lowest site in the bulk. In 20 tests, twice the area moved such an energy by about 0.04 eV on average (3 to 6% of the mean size), and by 0.2 eV at most. The lab check above isn't of these energies.", "sort": "an added atom", "distance_from_the_boundary's_plane_A": 0.0, "segregation_energy_eV": {"r²SCAN": -0.27, "PBEsol": -0.26, "RPBE": -0.22}}, "by_coverage": [{"guests_per_nm2": 1.26, "guests'_spacing_along_their_rows_and_between_those_A": [9.1, 8.7], "doubts": ["Some of these results are doubtful; see the notes after them."], "results": {"r²SCAN": {"specific_resistance_fOhm_m2": 0.151, "conductance_per_fOhm_m2": 0.9688, "perfect_crystal's_ballistic_conductance_per_fOhm_m2": 1.14, "percent_of_channels_reflected": 14.7, "program's_estimate_of_the_k_sum's_error_in_the_conductance_percent": 0.5}, "PBEsol": {"specific_resistance_fOhm_m2": 0.148, "conductance_per_fOhm_m2": 0.9741, "perfect_crystal's_ballistic_conductance_per_fOhm_m2": 1.14, "percent_of_channels_reflected": 14.4, "program's_estimate_of_the_k_sum's_error_in_the_conductance_percent": 0.5}, "LAK": {"specific_resistance_fOhm_m2": 0.158, "conductance_per_fOhm_m2": 0.9606, "perfect_crystal's_ballistic_conductance_per_fOhm_m2": 1.13, "percent_of_channels_reflected": 15.1, "program's_estimate_of_the_k_sum's_error_in_the_conductance_percent": 0.5}}, "clean_boundary's_specific_resistance_fOhm_m2": {"r²SCAN": 0.129, "PBEsol": 0.128, "LAK": 0.133}, "added_resistance_fOhm_m2": {"r²SCAN": 0.022, "PBEsol": 0.02, "LAK": 0.024}, "added_as_percent_of_the_clean": {"r²SCAN": 17, "PBEsol": 16, "LAK": 18}, "agreement": "All 3 methods with a value have it raise the resistance, by 16% to 18%.", "in_r²SCAN": {"guest's_neighbours_within_1.25_times_its_shortest_bonds_A": {"Cu": [1.77, 1.77, 1.89, 1.89, 2.1]}, "widening_over_the_clean_boundary_A": 0.03, "grains'_slide_from_the_start_A": 0.0, "largest_change_in_a_distance_under_3.5_A_from_the_start_A": 0.02, "guest's_Bader_charge_e": -0.29}, "notes_on_the_results": {"doubts": ["In r²SCAN and PBEsol and LAK this cell or the clean one lacks the second, refined self-consistent run, so their difference is less sure."]}}, {"guests_per_nm2": 3.79, "guests'_spacing_along_their_rows_and_between_those_A": [3.6, 7.4], "doubts": ["Some of these results are doubtful; see the notes after them."], "results": {"r²SCAN": {"specific_resistance_fOhm_m2": 0.203, "conductance_per_fOhm_m2": 0.9227, "perfect_crystal's_ballistic_conductance_per_fOhm_m2": 1.14, "percent_of_channels_reflected": 18.8, "program's_estimate_of_the_k_sum's_error_in_the_conductance_percent": 0.5}, "PBEsol": {"specific_resistance_fOhm_m2": 0.195, "conductance_per_fOhm_m2": 0.9323, "perfect_crystal's_ballistic_conductance_per_fOhm_m2": 1.14, "percent_of_channels_reflected": 18.2, "program's_estimate_of_the_k_sum's_error_in_the_conductance_percent": 0.6}, "LAK": {"specific_resistance_fOhm_m2": 0.215, "conductance_per_fOhm_m2": 0.9107, "perfect_crystal's_ballistic_conductance_per_fOhm_m2": 1.13, "percent_of_channels_reflected": 19.6, "program's_estimate_of_the_k_sum's_error_in_the_conductance_percent": 0.5}}, "clean_boundary's_specific_resistance_fOhm_m2": {"r²SCAN": 0.129, "PBEsol": 0.128, "LAK": 0.133}, "added_resistance_fOhm_m2": {"r²SCAN": 0.074, "PBEsol": 0.067, "LAK": 0.082}, "added_as_percent_of_the_clean": {"r²SCAN": 58, "PBEsol": 52, "LAK": 62}, "agreement": "All 3 methods with a value have it raise the resistance, by 52% to 62%.", "in_r²SCAN": {"guest's_neighbours_within_1.25_times_its_shortest_bonds_A": {"Cu": [1.74, 1.75, 1.83, 1.83]}, "widening_over_the_clean_boundary_A": 0.1, "grains'_slide_from_the_start_A": 0.01, "largest_change_in_a_distance_under_3.5_A_from_the_start_A": 0.19, "guest's_Bader_charge_e": -0.29}, "notes_on_the_results": {"doubts": ["In r²SCAN and PBEsol and LAK this cell or the clean one lacks the second, refined self-consistent run, so their difference is less sure."]}}], "the_boundary": {"about": "In r²SCAN, for the clean boundary in the periodic bicrystal. A bond joins atoms within 3.05 Å. An atom is disturbed if its neighbours lie, as a root mean square, over a tenth of the shortest bond from their places in either grain.", "lattice_constants_A": [3.576, 3.576, 3.576], "energy_J_m2": 0.984, "excess_volume_A3_per_A2": 0.25, "repeat's_area_A2": 26.4, "the_boundary's_plane_is": "a mirror", "disturbed_atoms_per_nm2": 26.6, "net_bonds_missing_per_nm2": 11.4, "shortest_distances_A": {"bicrystal": {"Cu–Cu": 2.31}, "bulk": {"Cu–Cu": 2.53}}}, "structure_at_3.79_guests_per_nm2": {"guest's_place_among_the_atoms_between_counted_from_0": 19, "repeat_in_the_plane_A": [[3.5757, 0.0, 0.0], [-1.7878, 7.3714, 0.0]], "lower_crystal": {"fills_the_heights_below_A": 2.961, "vectors_A": [[-3.5757, 0.0, 0.0], [-1.7878, -7.3714, 0.0], [-1.7878, -1.7344, 0.4336]], "atoms_A": [["Cu", 0.002, 4.552, 5.779]]}, "atoms_between_A": [["Cu", 0.002, 0.216, 3.184], ["Cu", 0.002, 5.855, 3.612], ["Cu", 1.79, 4.123, 4.045], ["Cu", 0.002, 2.389, 4.477], ["Cu", 1.79, 0.655, 4.915], ["Cu", 1.79, 6.288, 5.357], ["Cu", 0.002, 4.556, 5.787], ["Cu", 1.79, 2.825, 6.212], ["Cu", 0.002, 1.094, 6.649], ["Cu", 0.002, 6.73, 7.083], ["Cu", 1.79, 4.98, 7.532], ["Cu", 0.002, 3.255, 7.958], ["Cu", 1.79, 1.548, 8.387], ["Cu", 1.79, 7.178, 8.798], ["Cu", 0.002, 5.387, 9.233], ["Cu", 1.79, 3.667, 9.748], ["Cu", 0.002, 2.053, 10.157], ["Cu", 1.79, 0.216, 10.488], ["Cu", 1.79, 5.821, 10.853], ["H", 1.79, 4.544, 12.029], ["Cu", 0.002, 0.591, 12.038], ["Cu", 1.79, 2.345, 12.038], ["Cu", 0.002, 4.168, 12.114], ["Cu", 1.79, 5.823, 13.225], ["Cu", 1.79, 0.211, 13.59], ["Cu", 0.002, 2.044, 13.926], ["Cu", 1.79, 3.661, 14.326], ["Cu", 0.002, 5.378, 14.841], ["Cu", 1.79, 7.173, 15.282], ["Cu", 1.79, 1.541, 15.694], ["Cu", 0.002, 3.249, 16.122], ["Cu", 1.79, 4.973, 16.546], ["Cu", 0.002, 6.721, 16.995], ["Cu", 0.002, 1.087, 17.431], ["Cu", 1.79, 2.818, 17.867], ["Cu", 0.002, 4.548, 18.293], ["Cu", 1.79, 6.28, 18.723], ["Cu", 1.79, 0.646, 19.164], ["Cu", 0.002, 2.381, 19.602], ["Cu", 1.79, 4.115, 20.034], ["Cu", 0.002, 5.846, 20.467], ["Cu", 0.002, 0.207, 20.895]], "upper_crystal": {"fills_the_heights_above_A": 21.118, "vectors_A": [[3.5757, 0.0, 0.0], [1.7878, 7.3714, 0.0], [1.7878, 1.7344, 0.4336]], "atoms_A": [["Cu", 1.79, 2.808, 17.866]]}}, "run_times": ["r²SCAN relaxation between two leads, in our DFT code (73 atoms): 11 s on one H200.", "r²SCAN relaxation of a bicrystal and its third vector, in our DFT code, 2 runs (162 to 163 atoms): 40 to 295 s each on 32 vCPUs (AMD EPYC, AMD EPYC 9755).", "r²SCAN relaxation between two leads, in our DFT code (220 atoms): 987 s on 32 vCPUs (AMD EPYC 9755).", "r²SCAN transmission in our DFT code, 3 runs (111 to 334 atoms): 72 to 640 s each on one H100.", "PBEsol transmission in our DFT code, 3 runs (111 to 334 atoms): 63 to 1,240 s each on one H100.", "LAK transmission in our DFT code, 3 runs (111 to 334 atoms): 75 to 675 s each on one H100.", "r²SCAN relaxation of a bicrystal and its third vector, in our DFT code, 2 runs (54 to 55 atoms): 53 to 268 s each on 16 vCPUs (AMD EPYC 9755, Intel Xeon).", "r²SCAN relaxation between two leads, in our DFT code (74 atoms): 15 s on one H100."]}